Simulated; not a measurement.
{"formula": "Hf2Ni2Sn", "space_group": "Cmmm", "property": "electric field gradients and quadrupole couplings", "method": {"name": "r²SCAN", "program": "our DFT code", "known_error": "In our tests on 74 crystals, 83 quadrupole couplings of various elements lay typically 10% from the measured ones, and within 25% four times in five, though small ones can be far off."}, "notes": ["The gradients are for atoms at rest. Vzz is the tensor's principal value of largest size. A coupling is the size of eQVzz/h, for the isotope's tabulated quadrupole moment Q (Stone, IAEA, INDC(NDS)-0833, 2021).", "Spin–orbit coupling is left out, which can move the gradients at and beside Hf and Sn. In our tests it moved some heavy elements' by next to nothing, and Bi's in Bi₂Se₃ by over half.", "The gradient at Ni is less sure than the known error says. In our repeats of gradients over 0.3 × 10²¹ V/m² that passed our other checks, our DFT code's and VASP's sizes differed by over a quarter at 17 of 48 sites of Ni and 12 of 44 of Ir, against 4% of all others."], "caution": "Some of these results are doubtful; see the notes after them.", "structure": {"cell": {"a": 4.008, "b": 13.063, "c": 3.281}, "sites": [["Hf", "4i", 0, 0.144, 0], ["Ni", "4j", 0, 0.304, 0.5], ["Sn", "2c", 0.5, 0, 0.5]], "relaxed_in": "r²SCAN", "starting_structure": "a calculated one from the Alexandria database"}, "values": {"sites": {"Hf": {"Vzz_1e21_V_per_m2": -11.5, "asymmetry": 0.62, "Vzz_axis": "along c", "isotope": "177Hf", "quadrupole_coupling_size_MHz": 939, "highest_NQR_line_MHz": 193}, "Ni": {"Vzz_1e21_V_per_m2": 7.17, "asymmetry": 0.51, "isotope": "61Ni", "quadrupole_coupling_size_MHz": 28.1, "highest_NQR_line_MHz": 14.6}, "Sn": {"Vzz_1e21_V_per_m2": -16.3, "asymmetry": 0.8}}}, "ground_state": {"method": "r²SCAN", "program": "our DFT code", "energy_above_hull_meV_per_atom": 75, "magnetic_order": "none"}, "notes_on_the_results": {"notes": ["At Ni and Sn, a coarser mesh of k-points may change the gradient by up to a quarter, or by 0.04 × 10²¹ V/m² where it is small.", "The remaining notes are on the crystal's structure and ground state.", "Another structure of this formula, one from the Materials Project in space group P4_2/mnm, lies 45 meV per atom below the crystal."]}, "run_times": {"this_property": ["Our DFT code, r²SCAN single point with electric field gradients (5 atoms, 4,480 k-points): 29 s on 16 vCPUs (Intel Xeon).", "Our DFT code, r²SCAN single point with electric field gradients (5 atoms, 2,160 k-points): 39 s on 4 vCPUs (Intel Xeon).", "Together these used 10 vCPU-minutes."]}}